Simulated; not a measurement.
{"material": "amorphous B₀.₇Si₀.₃O₁.₆₅ on 4H-SiC", "family": "amorphous insulators on GaN and silicon carbide", "design": {"channel": "4H-SiC", "host": "B", "guest": "Si", "share": 0.3, "nitrogen": 0}, "what": "one cell of amorphous B₀.₇Si₀.₃O₁.₆₅", "formula": "B32O76Si14", "method": "Quenched from the melt with the learned potential PET-MAD, which also gave the vibrations, and relaxed with its cell in r²SCAN (our DFT code). The gap with vibrations is from one snapshot, so its difference from the gap at rest is noisy. A gap is at Γ. It passes over one filled level for every 20 anions, and up to as many empty ones that are spread over fewer than ten atoms. The optical permittivity is from r²SCAN in VASP.", "check_against_measurements": {"summary": "Barriers for holes were compared with 18 photoemission values from three groups, mostly of simple oxides on GaN. A change of insulator within one group's values was 0.63 eV off, against 1.03 eV for predicting no change, but among the metal oxides alone it was hardly better than predicting no change. Barriers for electrons failed the same check (1.6 eV off, no better than no change), and oxynitrides, the interface's own dipole and the other properties are unchecked.", "properties": {"barrier for holes": {"bar": "missed, with an error in a change of 0.63 eV, where 0.5 was allowed and predicting no change gives 1.03", "least_change_taken_as_resolved": "0.65 eV"}}, "failed": {"barrier for electrons": "an error in a change of 1.63 eV, against a bar of 0.50 and 1.60 for predicting no change"}}, "known_limit": "Against 12 measured cases on GaN and SiC, ten of this method's conduction edges were within about 0.8 eV, as often high as low. MgO's was about 3 eV too low, and that of an oxide of Al and Ti 1.5 eV too high. So a change in the barrier for electrons between insulators was no better than predicting none.", "caveats": ["By our own rule, a cell is partly crystallised if its cations' strongest Bragg peak is over half a perfect crystal's. Glassy ones have 0.15 to 0.4 of it, and some lie between.", "The hybrid's gaps of these glasses can miss those of real films by about 2 eV either way. Silica's is 9.9 eV against a measured 8.9 (Afanas'ev and Stesmans, 2000), and MgO's barriers on GaN are 2.3 eV for holes and 0.1 for electrons, against a measured 1.2 and 2.8 (Supardan and colleagues, 2019)."], "quench_ps": 13.8, "partly_crystallised": false, "density_g_cm3": 1.779, "optical_permittivity_zz": 2.009, "gap_ev": {"r2scan": 5.541, "hse06": 6.673, "dielectric_dependent_pbe0": 9.97, "dielectric_dependent_pbe0_with_vibrations": 9.717}, "cations": {"B": {"anions_around": 3.031, "median_bond_angstrom": 1.365}, "Si": {"anions_around": 4.0, "median_bond_angstrom": 1.614}}, "largest_force_left_ev_angstrom": 0.04, "structure_from_learned_potential": {"lattice_angstrom": [[12.1, 0.0, 0.0], [0.0, 12.1, 0.0], [0.0, 0.0, 12.1]], "sites_fractional": [["O", 0.1742, 0.9605, 0.3322], ["O", 0.5842, 0.1504, 0.1327], ["O", 0.4957, 0.3869, 0.9217], ["Si", 0.8763, 0.248, 0.4563], ["Si", 0.2009, 0.7597, 0.1362], ["B", 0.6628, 0.2236, 0.1103], ["B", 0.804, 0.6847, 0.7831], ["O", 0.4785, 0.8501, 0.6367], ["O", 0.3213, 0.8929, 0.5275], ["O", 0.722, 0.0122, 0.2292], ["B", 0.5567, 0.7157, 0.4598], ["B", 0.6179, 0.8648, 0.0609], ["Si", 0.4551, 0.8909, 0.7606], ["Si", 0.9117, 0.5349, 0.12], ["O", 0.6443, 0.1398, 0.8218], ["O", 0.8033, 0.2484, 0.7135], ["B", 0.7495, 0.577, 0.952], ["O", 0.1227, 0.9472, 0.6015], ["B", 0.749, 0.3102, 0.6356], ["O", 0.2162, 0.7469, 0.6426], ["O", 0.9118, 0.628, 0.2181], ["B", 0.6284, 0.4028, 0.201], ["B", 0.4678, 0.1493, 0.3497], ["O", 0.4987, 0.2056, 0.4425], ["B", 0.8206, 0.6677, 0.27], ["B", 0.1688, 0.6755, 0.7185], ["B", 0.6767, 0.6676, 0.616], ["Si", 0.588, 0.6147, 0.2572], ["O", 0.8903, 0.8757, 0.2294], ["O", 0.6191, 0.5708, 0.6332], ["O", 0.9993, 0.2561, 0.5051], ["O", 0.7709, 0.2102, 0.0984], ["B", 0.5525, 0.0804, 0.8007], ["O", 0.5248, 0.0566, 0.3155], ["O", 0.1655, 0.2563, 0.6017], ["O", 0.8361, 0.119, 0.4535], ["O", 0.0567, 0.0532, 0.7492], ["B", 0.8183, 0.3642, 0.2609], ["O", 0.1467, 0.7991, 0.4404], ["O", 0.4551, 0.1355, 0.7823], ["O", 0.1533, 0.5322, 0.9244], ["O", 0.8734, 0.0198, 0.0683], ["B", 0.0026, 0.7696, 0.8016], ["B", 0.1195, 0.5624, 0.0261], ["B", 0.0828, 0.2095, 0.0029], ["B", 0.2401, 0.5358, 0.8522], ["O", 0.4411, 0.7837, 0.8381], ["Si", 0.7491, 0.2189, 0.8317], ["O", 0.6568, 0.5206, 0.9939], ["O", 0.7027, 0.363, 0.2739], ["O", 0.8423, 0.1559, 0.9021], ["O", 0.1833, 0.8555, 0.046], ["O", 0.5771, 0.8069, 0.9754], ["O", 0.6548, 0.3611, 0.6703], ["B", 0.894, 0.0352, 0.404], ["O", 0.8282, 0.7427, 0.3554], ["B", 0.1856, 0.2328, 0.1688], ["B", 0.357, 0.0831, 0.7567], ["Si", 0.115, 0.0789, 0.3319], ["O", 0.1713, 0.6398, 0.0884], ["O", 0.6412, 0.7334, 0.5314], ["O", 0.7191, 0.6297, 0.236], ["O", 0.1329, 0.787, 0.248], ["O", 0.7104, 0.3278, 0.9026], ["O", 0.0594, 0.7931, 0.9084], ["B", 0.4189, 0.7158, 0.1262], ["O", 0.1425, 0.1408, 0.2175], ["O", 0.5016, 0.4133, 0.5292], ["O", 0.172, 0.2499, 0.0587], ["O", 0.9823, 0.0633, 0.3394], ["O", 0.7365, 0.6171, 0.8495], ["O", 0.5505, 0.9349, 0.1232], ["Si", 0.1976, 0.8463, 0.556], ["O", 0.5611, 0.6296, 0.3852], ["O", 0.2427, 0.5969, 0.7589], ["O", 0.3277, 0.4667, 0.8777], ["B", 0.2658, 0.2212, 0.6394], ["B", 0.0583, 0.9515, 0.6967], ["O", 0.3817, 0.1852, 0.2857], ["O", 0.4657, 0.7824, 0.4551], ["B", 0.4769, 0.7655, 0.9429], ["O", 0.4697, 0.4576, 0.7397], ["O", 0.3465, 0.9709, 0.7673], ["O", 0.7646, 0.7006, 0.6766], ["O", 0.8791, 0.3066, 0.3344], ["O", 0.1563, 0.1546, 0.4358], ["B", 0.106, 0.2207, 0.514], ["B", 0.3219, 0.2818, 0.304], ["O", 0.9835, 0.2095, 0.0602], ["Si", 0.8064, 0.9406, 0.1507], ["B", 0.1132, 0.8759, 0.9566], ["B", 0.8634, 0.8478, 0.3375], ["B", 0.4208, 0.8424, 0.5401], ["O", 0.3618, 0.2652, 0.5993], ["O", 0.1075, 0.9872, 0.9308], ["O", 0.0876, 0.1756, 0.8964], ["Si", 0.8712, 0.1472, 0.0311], ["B", 0.1517, 0.8485, 0.3397], ["O", 0.5173, 0.6946, 0.1791], ["O", 0.5606, 0.4877, 0.2141], ["B", 0.0822, 0.0685, 0.857], ["O", 0.0314, 0.5065, 0.0726], ["O", 0.2438, 0.3093, 0.2295], ["O", 0.4129, 0.7058, 0.0127], ["O", 0.5589, 0.9681, 0.7994], ["O", 0.0638, 0.6789, 0.7498], ["B", 0.4293, 0.4398, 0.8429], ["Si", 0.5925, 0.0337, 0.2039], ["O", 0.62, 0.3382, 0.0985], ["O", 0.8604, 0.423, 0.1755], ["O", 0.8407, 0.5805, 0.0162], ["Si", 0.4263, 0.3101, 0.4924], ["O", 0.7287, 0.8566, 0.0808], ["O", 0.2701, 0.1428, 0.7194], ["Si", 0.5615, 0.4532, 0.6429], ["Si", 0.6183, 0.3986, 0.9656], ["O", 0.3448, 0.3481, 0.3924], ["O", 0.9988, 0.8668, 0.7322], ["O", 0.8923, 0.7304, 0.8266], ["O", 0.3293, 0.7506, 0.1815], ["O", 0.7877, 0.317, 0.5303], ["O", 0.8621, 0.9271, 0.4175]]}, "structure_after_r2scan": {"lattice_angstrom": [[12.306, 0.56, -0.093], [0.56, 12.237, -0.591], [-0.093, -0.591, 12.173]], "sites_fractional": [["O", 0.1742, 0.9452, 0.3619], ["O", 0.5972, 0.1755, 0.1343], ["O", 0.5026, 0.3911, 0.9174], ["Si", 0.8763, 0.266, 0.4526], ["Si", 0.198, 0.737, 0.1369], ["B", 0.6726, 0.2347, 0.099], ["B", 0.7998, 0.6798, 0.799], ["O", 0.474, 0.8632, 0.6667], ["O", 0.2976, 0.8389, 0.5995], ["O", 0.7436, 0.0309, 0.2059], ["B", 0.5542, 0.7116, 0.4762], ["B", 0.6221, 0.8802, 0.052], ["Si", 0.4417, 0.9275, 0.7853], ["Si", 0.915, 0.5207, 0.1154], ["O", 0.6457, 0.1464, 0.8109], ["O", 0.7898, 0.2394, 0.6954], ["B", 0.7479, 0.5703, 0.9524], ["O", 0.0838, 0.8667, 0.6061], ["B", 0.7403, 0.3164, 0.6311], ["O", 0.1923, 0.666, 0.6085], ["O", 0.91, 0.6265, 0.2078], ["B", 0.6371, 0.421, 0.1895], ["B", 0.4866, 0.1731, 0.3561], ["O", 0.5042, 0.2345, 0.4529], ["B", 0.8186, 0.6816, 0.2528], ["B", 0.1501, 0.6317, 0.7028], ["B", 0.6704, 0.6708, 0.635], ["Si", 0.5925, 0.6363, 0.2486], ["O", 0.8999, 0.877, 0.1995], ["O", 0.6074, 0.5876, 0.6556], ["O", 0.9952, 0.2698, 0.5078], ["O", 0.7768, 0.2084, 0.0764], ["B", 0.5498, 0.1008, 0.7987], ["O", 0.5619, 0.0898, 0.3167], ["O", 0.1664, 0.2906, 0.5877], ["O", 0.8417, 0.1405, 0.432], ["O", 0.0798, 0.008, 0.75], ["B", 0.8254, 0.376, 0.2588], ["O", 0.1763, 0.7688, 0.4282], ["O", 0.4595, 0.1611, 0.7607], ["O", 0.1424, 0.5125, 0.9181], ["O", 0.8752, 0.0085, 0.0338], ["B", 0.9927, 0.7529, 0.8133], ["B", 0.1148, 0.5414, 0.0247], ["B", 0.0907, 0.1752, 0.0081], ["B", 0.2284, 0.5134, 0.8495], ["O", 0.4122, 0.8403, 0.868], ["Si", 0.7506, 0.2141, 0.8154], ["O", 0.6544, 0.5258, 0.9873], ["O", 0.7112, 0.3831, 0.2622], ["O", 0.8489, 0.1487, 0.8786], ["O", 0.1864, 0.8263, 0.0489], ["O", 0.5702, 0.8148, 0.9781], ["O", 0.6474, 0.375, 0.6706], ["B", 0.9025, 0.0518, 0.3811], ["O", 0.8246, 0.7719, 0.3271], ["B", 0.1887, 0.2025, 0.1848], ["B", 0.3568, 0.123, 0.7487], ["Si", 0.123, 0.0661, 0.3386], ["O", 0.1645, 0.6181, 0.0904], ["O", 0.6413, 0.7253, 0.5449], ["O", 0.7195, 0.6444, 0.2235], ["O", 0.1301, 0.7874, 0.245], ["O", 0.7181, 0.329, 0.8921], ["O", 0.0584, 0.7683, 0.9161], ["B", 0.4172, 0.7217, 0.1253], ["O", 0.1689, 0.1074, 0.2279], ["O", 0.4874, 0.4429, 0.5416], ["O", 0.1707, 0.2135, 0.076], ["O", 0.9922, 0.0696, 0.3233], ["O", 0.7343, 0.6199, 0.8594], ["O", 0.5637, 0.9628, 0.119], ["Si", 0.1851, 0.7845, 0.561], ["O", 0.5706, 0.6513, 0.3769], ["O", 0.2227, 0.5559, 0.7513], ["O", 0.3263, 0.4601, 0.882], ["B", 0.2656, 0.2599, 0.632], ["B", 0.0443, 0.9076, 0.7086], ["O", 0.3946, 0.1929, 0.2935], ["O", 0.4498, 0.7539, 0.4983], ["B", 0.4644, 0.7964, 0.9546], ["O", 0.4694, 0.4851, 0.7568], ["O", 0.34, 0.0207, 0.7768], ["O", 0.7582, 0.6997, 0.6954], ["O", 0.8806, 0.3247, 0.3384], ["O", 0.1525, 0.1507, 0.4441], ["B", 0.1034, 0.2357, 0.5128], ["B", 0.3183, 0.2827, 0.315], ["O", 0.9865, 0.1826, 0.0505], ["Si", 0.8175, 0.943, 0.1211], ["B", 0.1177, 0.8472, 0.9603], ["B", 0.8699, 0.8648, 0.3068], ["B", 0.4063, 0.8176, 0.5881], ["O", 0.357, 0.3055, 0.6045], ["O", 0.12, 0.9534, 0.9325], ["O", 0.1089, 0.1376, 0.901], ["Si", 0.8756, 0.1346, 0.0068], ["B", 0.1607, 0.8342, 0.3452], ["O", 0.5174, 0.7169, 0.1771], ["O", 0.5678, 0.5101, 0.2013], ["B", 0.102, 0.0297, 0.8587], ["O", 0.0352, 0.4876, 0.0696], ["O", 0.2288, 0.2886, 0.2497], ["O", 0.4091, 0.7322, 0.0143], ["O", 0.5454, 0.9959, 0.8264], ["O", 0.0514, 0.6668, 0.74], ["B", 0.4305, 0.4468, 0.8478], ["Si", 0.6138, 0.0612, 0.1967], ["O", 0.6304, 0.3499, 0.0868], ["O", 0.8731, 0.4191, 0.1755], ["O", 0.8407, 0.5532, 0.0111], ["Si", 0.4197, 0.34, 0.5005], ["O", 0.7331, 0.8638, 0.058], ["O", 0.2714, 0.1836, 0.7064], ["Si", 0.5537, 0.4746, 0.6555], ["Si", 0.6239, 0.4038, 0.9583], ["O", 0.3358, 0.3625, 0.3984], ["O", 0.9754, 0.8576, 0.7656], ["O", 0.8901, 0.7145, 0.8434], ["O", 0.3248, 0.7195, 0.182], ["O", 0.784, 0.3334, 0.5329], ["O", 0.8731, 0.9479, 0.3888]]}, "run_times": ["r²SCAN and HSE06 on the channel's crystal in our DFT code (8 atoms): 8 s on 16 vCPUs (Intel Xeon).", "melt, quench and vibrations of the glass with PET-MAD, 6 runs (122 atoms): 3,796 to 4,009 s each on 4 vCPUs (AMD EPYC).", "r²SCAN relaxation of the glass in our DFT code, 6 runs (122 atoms): 417 to 1,192 s each on 16 vCPUs (AMD EPYC, Intel Xeon).", "levels of the glass in our DFT code, once with HSE06 and twice with dielectric-dependent PBE0, 6 runs (122 atoms): 204 to 392 s each on 16 vCPUs (AMD EPYC).", "melt and quench of the insulator on the channel with PET-MAD, 10 runs (294 atoms): 834 to 2,207 s each on 16 vCPUs (AMD EPYC, Intel Xeon).", "r²SCAN relaxation of the stack in our DFT code, 10 runs (390 atoms): 211 to 672 s each on 16 vCPUs (AMD EPYC, Intel Xeon)."]}